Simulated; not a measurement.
{"material": "amorphous Ti₀.₈B₀.₂O₁.₃₈N₀.₃₅ on GaN", "family": "amorphous insulators on GaN and silicon carbide", "design": {"channel": "GaN", "host": "Ti", "guest": "B", "share": 0.2, "nitrogen": 0.2}, "what": "one periodic stack of amorphous Ti₀.₈B₀.₂O₁.₃₈N₀.₃₅ and GaN(0001), with two interfaces", "formula": "Ga120Ti36B9H18N137O69", "method": "Quenched from the melt with the learned potential PET-MAD, and partly relaxed in r²SCAN with the channel's inner planes held. The barriers use this stack's line-up, HSE06 edges for the channel, and dielectric-dependent PBE0 edges for the vibrating glass. The channel is two mirrored halves, whose backs are capped with hydrogen and face each other across a gap.", "check_against_measurements": {"summary": "Barriers for holes were compared with 18 photoemission values from three groups, mostly of simple oxides on GaN. A change of insulator within one group's values was 0.63 eV off, against 1.03 eV for predicting no change, but among the metal oxides alone it was hardly better than predicting no change. Barriers for electrons failed the same check (1.6 eV off, no better than no change), and oxynitrides, the interface's own dipole and the other properties are unchecked.", "properties": {"barrier for holes": {"bar": "missed, with an error in a change of 0.63 eV, where 0.5 was allowed and predicting no change gives 1.03", "least_change_taken_as_resolved": "0.65 eV"}}, "failed": {"barrier for electrons": "an error in a change of 1.63 eV, against a bar of 0.50 and 1.60 for predicting no change"}}, "known_limit": "Against 12 measured cases on GaN and SiC, ten of this method's conduction edges were within about 0.8 eV, as often high as low. MgO's was about 3 eV too low, and that of an oxide of Al and Ti 1.5 eV too high. So a change in the barrier for electrons between insulators was no better than predicting none.", "caveats": ["By our own rule, a cell is partly crystallised if its cations' strongest Bragg peak is over half a perfect crystal's. Glassy ones have 0.15 to 0.4 of it, and some lie between.", "The hybrid's gaps of these glasses can miss those of real films by about 2 eV either way. Silica's is 9.9 eV against a measured 8.9 (Afanas'ev and Stesmans, 2000), and MgO's barriers on GaN are 2.3 eV for holes and 0.1 for electrons, against a measured 1.2 and 2.8 (Supardan and colleagues, 2019)."], "against_photoemission": "This very pair wasn't compared. In the check's TiO₂ on GaN, the insulator's conduction edge over the channel's valence edge is 0.53 eV above one group's measured value, and the barrier for holes is 0.34 eV above one group's measured value. Nitrogen moves the valence edge, and this design may miss by another amount.", "quench_ps": 13.8, "partly_crystallised": false, "strongest_bragg_peak_of_the_cations": 0.262, "barriers_ev": {"electrons": 0.317, "holes": 0.504}, "r2scan_gap_at_one_k_point_ev": 1.928, "largest_force_left_ev_angstrom": 0.044, "structure_from_learned_potential": {"lattice_angstrom": [[9.567, 5.524, 0.0], [-9.567, 5.524, 0.0], [0.0, 0.0, 45.808]], "sites_fractional": [["Ga", 0.0014, 0.4986, 0.6112], ["Ga", 0.1636, 0.8367, 0.6118], ["Ga", 0.002, 0.0005, 0.61], ["Ga", 0.1715, 0.3471, 0.6138], ["Ga", 0.3374, 0.671, 0.6106], ["Ga", 0.3386, 0.1718, 0.611], ["Ga", 0.5006, 0.5046, 0.6126], ["Ga", 0.6691, 0.8382, 0.613], ["Ga", 0.4955, 0.9992, 0.6092], ["Ga", 0.6705, 0.3353, 0.6124], ["Ga", 0.8261, 0.6618, 0.6119], ["Ga", 0.8363, 0.1693, 0.6172], ["N", 0.1689, 0.6711, 0.5992], ["N", 0.3292, 0.0008, 0.5968], ["N", 0.1698, 0.1738, 0.6001], ["N", 0.3367, 0.505, 0.5961], ["N", 0.5037, 0.8366, 0.5973], ["N", 0.5062, 0.3404, 0.5984], ["N", 0.6655, 0.6721, 0.5984], ["N", 0.8359, 0.0051, 0.5996], ["N", 0.6699, 0.1664, 0.5997], ["N", 0.8359, 0.501, 0.598], ["N", 0.993, 0.8294, 0.5977], ["N", 0.9974, 0.3285, 0.5986], ["Ga", 0.1672, 0.6672, 0.556], ["Ga", 0.3324, 0.9999, 0.5549], ["Ga", 0.1677, 0.1689, 0.5563], ["Ga", 0.3337, 0.5002, 0.5551], ["Ga", 0.5007, 0.833, 0.5552], ["Ga", 0.5014, 0.3351, 0.5559], ["Ga", 0.6659, 0.6673, 0.5559], ["Ga", 0.833, 0.0013, 0.5564], ["Ga", 0.6687, 0.1673, 0.5564], ["Ga", 0.8337, 0.5001, 0.5556], ["Ga", 0.9986, 0.8321, 0.5554], ["Ga", 0.9994, 0.3314, 0.5563], ["N", 0.0, 0.5, 0.5418], ["N", 0.1667, 0.8333, 0.5418], ["N", 0.0, 0.0, 0.5418], ["N", 0.1667, 0.3333, 0.5418], ["N", 0.3333, 0.6667, 0.5418], ["N", 0.3333, 0.1667, 0.5418], ["N", 0.5, 0.5, 0.5418], ["N", 0.6667, 0.8333, 0.5418], ["N", 0.5, 0.0, 0.5418], ["N", 0.6667, 0.3333, 0.5418], ["N", 0.8333, 0.6667, 0.5418], ["N", 0.8333, 0.1667, 0.5418], ["Ga", 0.0, 0.5, 0.4991], ["Ga", 0.1667, 0.8333, 0.4991], ["Ga", 0.0, 0.0, 0.4991], ["Ga", 0.1667, 0.3333, 0.4991], ["Ga", 0.3333, 0.6667, 0.4991], ["Ga", 0.3333, 0.1667, 0.4991], ["Ga", 0.5, 0.5, 0.4991], ["Ga", 0.6667, 0.8333, 0.4991], ["Ga", 0.5, 0.0, 0.4991], ["Ga", 0.6667, 0.3333, 0.4991], ["Ga", 0.8333, 0.6667, 0.4991], ["Ga", 0.8333, 0.1667, 0.4991], ["N", 0.1667, 0.6667, 0.4851], ["N", 0.3333, 1.0, 0.4851], ["N", 0.1667, 0.1667, 0.4851], ["N", 0.3333, 0.5, 0.4851], ["N", 0.5, 0.8333, 0.4851], ["N", 0.5, 0.3333, 0.4851], ["N", 0.6667, 0.6667, 0.4851], ["N", 0.8333, 1.0, 0.4851], ["N", 0.6667, 0.1667, 0.4851], ["N", 0.8333, 0.5, 0.4851], ["N", 0.0, 0.8333, 0.4851], ["N", 1.0, 0.3333, 0.4851], ["Ga", 0.1667, 0.6667, 0.4424], ["Ga", 0.3333, 1.0, 0.4424], ["Ga", 0.1667, 0.1667, 0.4424], ["Ga", 0.3333, 0.5, 0.4424], ["Ga", 0.5, 0.8333, 0.4424], ["Ga", 0.5, 0.3333, 0.4424], ["Ga", 0.6667, 0.6667, 0.4424], ["Ga", 0.8333, 1.0, 0.4424], ["Ga", 0.6667, 0.1667, 0.4424], ["Ga", 0.8333, 0.5, 0.4424], ["Ga", 0.0, 0.8333, 0.4424], ["Ga", 1.0, 0.3333, 0.4424], ["N", 0.0, 0.5, 0.4284], ["N", 0.1667, 0.8333, 0.4284], ["N", 0.0, 0.0, 0.4284], ["N", 0.1667, 0.3333, 0.4284], ["N", 0.3333, 0.6667, 0.4284], ["N", 0.3333, 0.1667, 0.4284], ["N", 0.5, 0.5, 0.4284], ["N", 0.6667, 0.8333, 0.4284], ["N", 0.5, 0.0, 0.4284], ["N", 0.6667, 0.3333, 0.4284], ["N", 0.8333, 0.6667, 0.4284], ["N", 0.8333, 0.1667, 0.4284], ["Ga", 0.0, 0.5, 0.3857], ["Ga", 0.1667, 0.8333, 0.3857], ["Ga", 0.0, 0.0, 0.3857], ["Ga", 0.1667, 0.3333, 0.3857], ["Ga", 0.3333, 0.6667, 0.3857], ["Ga", 0.3333, 0.1667, 0.3857], ["Ga", 0.5, 0.5, 0.3857], ["Ga", 0.6667, 0.8333, 0.3857], ["Ga", 0.5, 0.0, 0.3857], ["Ga", 0.6667, 0.3333, 0.3857], ["Ga", 0.8333, 0.6667, 0.3857], ["Ga", 0.8333, 0.1667, 0.3857], ["N", 0.1667, 0.6667, 0.3717], ["N", 0.3333, 1.0, 0.3717], ["N", 0.1667, 0.1667, 0.3717], ["N", 0.3333, 0.5, 0.3717], ["N", 0.5, 0.8333, 0.3717], ["N", 0.5, 0.3333, 0.3717], ["N", 0.6667, 0.6667, 0.3717], ["N", 0.8333, 1.0, 0.3717], ["N", 0.6667, 0.1667, 0.3717], ["N", 0.8333, 0.5, 0.3717], ["N", 0.0, 0.8333, 0.3717], ["N", 1.0, 0.3333, 0.3717], ["H", 0.3333, 1.0, 0.3495], ["H", 0.1667, 0.1667, 0.3495], ["H", 0.3333, 0.5, 0.3495], ["H", 0.5, 0.8333, 0.3495], ["H", 0.6667, 0.6667, 0.3495], ["H", 0.6667, 0.1667, 0.3495], ["H", 0.8333, 0.5, 0.3495], ["H", 0.0, 0.8333, 0.3495], ["H", 1.0, 0.3333, 0.3495], ["Ga", 0.994, 0.4987, 0.0003], ["Ga", 0.1615, 0.8318, 0.9983], ["Ga", 0.997, 0.9985, 0.9998], ["Ga", 0.1628, 0.3309, 0.0017], ["Ga", 0.3264, 0.6654, 0.0033], ["Ga", 0.3303, 0.1679, 0.0027], ["Ga", 0.4951, 0.5061, 0.9995], ["Ga", 0.6588, 0.8359, 0.9982], ["Ga", 0.4946, 0.001, 0.0003], ["Ga", 0.6611, 0.3357, 0.9992], ["Ga", 0.8279, 0.6672, 0.9999], ["Ga", 0.8301, 0.1663, 0.9983], ["N", 0.1587, 0.6653, 0.0145], ["N", 0.3269, 0.9967, 0.0143], ["N", 0.1616, 0.1639, 0.0151], ["N", 0.3286, 0.498, 0.0146], ["N", 0.4939, 0.8344, 0.0147], ["N", 0.4981, 0.3403, 0.0141], ["N", 0.6618, 0.6716, 0.0136], ["N", 0.8292, 0.9997, 0.0128], ["N", 0.6647, 0.1694, 0.0135], ["N", 0.8292, 0.5008, 0.014], ["N", 0.9957, 0.8321, 0.0134], ["N", 0.9951, 0.3322, 0.0138], ["Ga", 0.1651, 0.6668, 0.0569], ["Ga", 0.3324, 0.9986, 0.0567], ["Ga", 0.1657, 0.1658, 0.0572], ["Ga", 0.3334, 0.4993, 0.0572], ["Ga", 0.5003, 0.8342, 0.0569], ["Ga", 0.5007, 0.335, 0.0567], ["Ga", 0.6661, 0.6677, 0.0562], ["Ga", 0.8327, 0.9999, 0.0559], ["Ga", 0.6669, 0.1673, 0.0562], ["Ga", 0.8328, 0.5001, 0.0565], ["Ga", 0.9998, 0.8332, 0.0562], ["Ga", 0.9988, 0.333, 0.0566], ["N", 0.0, 0.5, 0.0707], ["N", 0.1667, 0.8333, 0.0707], ["N", 0.0, 0.0, 0.0707], ["N", 0.1667, 0.3333, 0.0707], ["N", 0.3333, 0.6667, 0.0707], ["N", 0.3333, 0.1667, 0.0707], ["N", 0.5, 0.5, 0.0707], ["N", 0.6667, 0.8333, 0.0707], ["N", 0.5, 0.0, 0.0707], ["N", 0.6667, 0.3333, 0.0707], ["N", 0.8333, 0.6667, 0.0707], ["N", 0.8333, 0.1667, 0.0707], ["Ga", 0.0, 0.5, 0.1134], ["Ga", 0.1667, 0.8333, 0.1134], ["Ga", 0.0, 0.0, 0.1134], ["Ga", 0.1667, 0.3333, 0.1134], ["Ga", 0.3333, 0.6667, 0.1134], ["Ga", 0.3333, 0.1667, 0.1134], ["Ga", 0.5, 0.5, 0.1134], ["Ga", 0.6667, 0.8333, 0.1134], ["Ga", 0.5, 0.0, 0.1134], ["Ga", 0.6667, 0.3333, 0.1134], ["Ga", 0.8333, 0.6667, 0.1134], ["Ga", 0.8333, 0.1667, 0.1134], ["N", 0.1667, 0.6667, 0.1274], ["N", 0.3333, 1.0, 0.1274], ["N", 0.1667, 0.1667, 0.1274], ["N", 0.3333, 0.5, 0.1274], ["N", 0.5, 0.8333, 0.1274], ["N", 0.5, 0.3333, 0.1274], ["N", 0.6667, 0.6667, 0.1274], ["N", 0.8333, 1.0, 0.1274], ["N", 0.6667, 0.1667, 0.1274], ["N", 0.8333, 0.5, 0.1274], ["N", 0.0, 0.8333, 0.1274], ["N", 1.0, 0.3333, 0.1274], ["Ga", 0.1667, 0.6667, 0.1701], ["Ga", 0.3333, 1.0, 0.1701], ["Ga", 0.1667, 0.1667, 0.1701], ["Ga", 0.3333, 0.5, 0.1701], ["Ga", 0.5, 0.8333, 0.1701], ["Ga", 0.5, 0.3333, 0.1701], ["Ga", 0.6667, 0.6667, 0.1701], ["Ga", 0.8333, 1.0, 0.1701], ["Ga", 0.6667, 0.1667, 0.1701], ["Ga", 0.8333, 0.5, 0.1701], ["Ga", 0.0, 0.8333, 0.1701], ["Ga", 1.0, 0.3333, 0.1701], ["N", 0.0, 0.5, 0.1841], ["N", 0.1667, 0.8333, 0.1841], ["N", 0.0, 0.0, 0.1841], ["N", 0.1667, 0.3333, 0.1841], ["N", 0.3333, 0.6667, 0.1841], ["N", 0.3333, 0.1667, 0.1841], ["N", 0.5, 0.5, 0.1841], ["N", 0.6667, 0.8333, 0.1841], ["N", 0.5, 0.0, 0.1841], ["N", 0.6667, 0.3333, 0.1841], ["N", 0.8333, 0.6667, 0.1841], ["N", 0.8333, 0.1667, 0.1841], ["Ga", 0.0, 0.5, 0.2268], ["Ga", 0.1667, 0.8333, 0.2268], ["Ga", 0.0, 0.0, 0.2268], ["Ga", 0.1667, 0.3333, 0.2268], ["Ga", 0.3333, 0.6667, 0.2268], ["Ga", 0.3333, 0.1667, 0.2268], ["Ga", 0.5, 0.5, 0.2268], ["Ga", 0.6667, 0.8333, 0.2268], ["Ga", 0.5, 0.0, 0.2268], ["Ga", 0.6667, 0.3333, 0.2268], ["Ga", 0.8333, 0.6667, 0.2268], ["Ga", 0.8333, 0.1667, 0.2268], ["N", 0.1667, 0.6667, 0.2408], ["N", 0.3333, 1.0, 0.2408], ["N", 0.1667, 0.1667, 0.2408], ["N", 0.3333, 0.5, 0.2408], ["N", 0.5, 0.8333, 0.2408], ["N", 0.5, 0.3333, 0.2408], ["N", 0.6667, 0.6667, 0.2408], ["N", 0.8333, 1.0, 0.2408], ["N", 0.6667, 0.1667, 0.2408], ["N", 0.8333, 0.5, 0.2408], ["N", 0.0, 0.8333, 0.2408], ["N", 1.0, 0.3333, 0.2408], ["H", 0.3333, 1.0, 0.263], ["H", 0.1667, 0.1667, 0.263], ["H", 0.3333, 0.5, 0.263], ["H", 0.5, 0.8333, 0.263], ["H", 0.6667, 0.6667, 0.263], ["H", 0.6667, 0.1667, 0.263], ["H", 0.8333, 0.5, 0.263], ["H", 0.0, 0.8333, 0.263], ["H", 1.0, 0.3333, 0.263], ["O", 0.1126, 0.1048, 0.9102], ["O", 0.2978, 0.0732, 0.8531], ["N", 0.9322, 0.992, 0.7846], ["O", 0.8819, 0.0603, 0.7211], ["O", 0.9707, 0.8036, 0.9058], ["O", 0.6802, 0.9932, 0.777], ["B", 0.6738, 0.014, 0.8078], ["O", 0.4418, 0.3099, 0.7412], ["N", 0.8332, 0.1646, 0.9549], ["O", 0.3373, 0.7376, 0.9156], ["Ti", 0.0064, 0.4079, 0.8872], ["N", 0.6898, 0.9296, 0.8291], ["N", 0.2042, 0.4359, 0.651], ["O", 0.6747, 0.8694, 0.654], ["O", 0.4108, 0.695, 0.8572], ["O", 0.5031, 0.5422, 0.9572], ["O", 0.132, 0.8506, 0.6506], ["Ti", 0.0969, 0.9263, 0.9319], ["O", 0.7226, 0.0177, 0.8966], ["B", 0.5449, 0.376, 0.7213], ["N", 0.1422, 0.5077, 0.8554], ["N", 0.6653, 0.3539, 0.9571], ["O", 0.0739, 0.9249, 0.6945], ["O", 0.8967, 0.7521, 0.7466], ["Ti", 0.8321, 0.6994, 0.8796], ["O", 0.4872, 0.2306, 0.7965], ["N", 0.8264, 0.3672, 0.9017], ["Ti", 0.7116, 0.1957, 0.8806], ["O", 0.6529, 0.5128, 0.7232], ["Ti", 0.4635, 0.9701, 0.7805], ["O", 0.0024, 0.9789, 0.6514], ["B", 0.0186, 0.1873, 0.7222], ["O", 0.0412, 0.2581, 0.7473], ["N", 0.4519, 0.2814, 0.9056], ["Ti", 0.2352, 0.4319, 0.7783], ["Ti", 0.6814, 0.2996, 0.7912], ["O", 0.7494, 0.5979, 0.6491], ["N", 0.1189, 0.5158, 0.7914], ["O", 0.8015, 0.7316, 0.8004], ["O", 0.9891, 0.4902, 0.9585], ["Ti", 0.2103, 0.9327, 0.7203], ["O", 0.56, 0.7403, 0.9029], ["O", 0.5565, 0.3141, 0.6965], ["O", 0.2158, 0.8081, 0.8618], ["O", 0.0883, 0.5938, 0.9042], ["O", 0.1321, 0.5181, 0.693], ["Ti", 0.5288, 0.8674, 0.6713], ["O", 0.0087, 0.0017, 0.9588], ["Ti", 0.2536, 0.6872, 0.8778], ["Ti", 0.8296, 0.8833, 0.8277], ["B", 0.7695, 0.1733, 0.6849], ["N", 0.6183, 0.1085, 0.8103], ["O", 0.6144, 0.7078, 0.7544], ["B", 0.8226, 0.3269, 0.7337], ["O", 0.3954, 0.0351, 0.7543], ["O", 0.151, 0.2979, 0.9621], ["Ti", 0.0362, 0.5811, 0.7135], ["N", 0.142, 0.8055, 0.9566], ["Ti", 0.0054, 0.3771, 0.8244], ["O", 0.5086, 0.0244, 0.96], ["Ti", 0.5641, 0.4079, 0.8761], ["Ti", 0.9325, 0.0642, 0.6793], ["Ti", 0.4565, 0.7037, 0.7427], ["Ti", 0.2773, 0.1391, 0.8905], ["Ti", 0.7268, 0.4785, 0.6768], ["O", 0.0889, 0.2081, 0.6968], ["O", 0.8498, 0.4148, 0.8135], ["B", 0.0746, 0.9137, 0.6652], ["O", 0.5991, 0.2562, 0.8595], ["Ti", 0.4758, 0.6943, 0.9384], ["O", 0.8872, 0.2716, 0.8574], ["Ti", 0.3274, 0.5088, 0.8412], ["Ti", 0.7242, 0.6321, 0.7578], ["Ti", 0.8164, 0.3371, 0.9414], ["Ti", 0.4694, 0.0785, 0.8404], ["Ti", 0.4884, 0.1391, 0.6725], ["O", 0.6812, 0.3203, 0.6528], ["N", 0.1616, 0.0154, 0.7504], ["O", 0.9361, 0.213, 0.799], ["O", 0.1588, 0.331, 0.8252], ["Ti", 0.3423, 0.177, 0.7679], ["O", 0.4091, 0.7955, 0.7684], ["O", 0.0505, 0.3078, 0.91], ["O", 0.3026, 0.6395, 0.9633], ["N", 0.2848, 0.0126, 0.9147], ["Ti", 0.6117, 0.8639, 0.8716], ["O", 0.2387, 0.2581, 0.7817], ["B", 0.1081, 0.4729, 0.6642], ["O", 0.7223, 0.2509, 0.7548], ["O", 0.9825, 0.0449, 0.8421], ["Ti", 0.8464, 0.5996, 0.8163], ["O", 0.3518, 0.1702, 0.9636], ["O", 0.9249, 0.4559, 0.7418], ["O", 0.6172, 0.1488, 0.9168], ["O", 0.794, 0.6499, 0.9602], ["O", 0.3653, 0.0278, 0.6984], ["O", 0.7531, 0.8001, 0.8652], ["O", 0.3459, 0.9319, 0.8127], ["O", 0.4878, 0.7867, 0.7072], ["Ti", 0.0776, 0.1399, 0.8106], ["O", 0.965, 0.7747, 0.8442], ["Ti", 0.6499, 0.5129, 0.9418], ["O", 0.634, 0.0721, 0.6877], ["Ti", 0.157, 0.8738, 0.8315], ["N", 0.6843, 0.5565, 0.902], ["O", 0.7453, 0.5415, 0.8495], ["O", 0.4621, 0.9676, 0.6489], ["O", 0.5288, 0.9921, 0.8645], ["O", 0.3152, 0.5203, 0.7453], ["Ti", 0.4498, 0.1459, 0.936], ["B", 0.0981, 0.6241, 0.7922], ["B", 0.3513, 0.5347, 0.6543], ["O", 0.8273, 0.2819, 0.7055], ["O", 0.3873, 0.6803, 0.6517], ["O", 0.4539, 0.5022, 0.6516], ["O", 0.1596, 0.7521, 0.7281], ["O", 0.8985, 0.5752, 0.692], ["N", 0.0617, 0.7222, 0.7977], ["N", 0.8571, 0.1596, 0.6613], ["Ti", 0.0318, 0.177, 0.9381], ["O", 0.429, 0.4378, 0.8585], ["O", 0.1466, 0.0056, 0.8069], ["Ti", 0.8707, 0.0967, 0.7661], ["O", 0.3799, 0.5402, 0.8033], ["Ti", 0.661, 0.02, 0.9382], ["N", 0.6154, 0.8467, 0.9576], ["Ti", 0.167, 0.6633, 0.9416], ["Ti", 0.0238, 0.885, 0.7734], ["O", 0.0008, 0.4751, 0.6503], ["O", 0.3787, 0.1666, 0.6493], ["O", 0.7128, 0.4897, 0.784]]}, "structure_after_r2scan": {"lattice_angstrom": [[9.567, 5.524, 0.0], [-9.567, 5.524, 0.0], [0.0, 0.0, 45.808]], "sites_fractional": [["Ga", 0.0022, 0.4981, 0.6118], ["Ga", 0.1637, 0.8372, 0.6127], ["Ga", 0.0025, 0.0019, 0.6086], ["Ga", 0.1731, 0.3467, 0.6134], ["Ga", 0.3383, 0.6714, 0.6111], ["Ga", 0.3399, 0.1714, 0.6118], ["Ga", 0.5016, 0.5046, 0.6125], ["Ga", 0.6689, 0.8374, 0.612], ["Ga", 0.4958, 0.9986, 0.6102], ["Ga", 0.6714, 0.3346, 0.6129], ["Ga", 0.8259, 0.6614, 0.6121], ["Ga", 0.8392, 0.1677, 0.6179], ["N", 0.1693, 0.6718, 0.5997], ["N", 0.3298, 0.0004, 0.5973], ["N", 0.1723, 0.1744, 0.5996], ["N", 0.3381, 0.5061, 0.5961], ["N", 0.5032, 0.8367, 0.5973], ["N", 0.5068, 0.3397, 0.5987], ["N", 0.6661, 0.6712, 0.598], ["N", 0.836, 0.005, 0.599], ["N", 0.671, 0.1657, 0.6003], ["N", 0.8365, 0.5006, 0.5984], ["N", 0.994, 0.8293, 0.5979], ["N", 0.9987, 0.3286, 0.5987], ["Ga", 0.1673, 0.6675, 0.5563], ["Ga", 0.3325, 0.9998, 0.5553], ["Ga", 0.1687, 0.1696, 0.5562], ["Ga", 0.334, 0.5005, 0.5551], ["Ga", 0.5003, 0.8332, 0.5553], ["Ga", 0.5014, 0.335, 0.5561], ["Ga", 0.666, 0.6671, 0.5558], ["Ga", 0.8328, 0.0016, 0.5561], ["Ga", 0.6688, 0.167, 0.5568], ["Ga", 0.8337, 0.5, 0.5559], ["Ga", 0.9988, 0.8317, 0.5554], ["Ga", 0.9993, 0.3313, 0.5564], ["N", 0.0, 0.5, 0.5418], ["N", 0.1667, 0.8333, 0.5418], ["N", 0.0, 0.0, 0.5418], ["N", 0.1667, 0.3333, 0.5418], ["N", 0.3333, 0.6667, 0.5418], ["N", 0.3333, 0.1667, 0.5418], ["N", 0.5, 0.5, 0.5418], ["N", 0.6667, 0.8333, 0.5418], ["N", 0.5, 0.0, 0.5418], ["N", 0.6667, 0.3333, 0.5418], ["N", 0.8333, 0.6667, 0.5418], ["N", 0.8333, 0.1667, 0.5418], ["Ga", 0.0, 0.5, 0.4991], ["Ga", 0.1667, 0.8333, 0.4991], ["Ga", 0.0, 0.0, 0.4991], ["Ga", 0.1667, 0.3333, 0.4991], ["Ga", 0.3333, 0.6667, 0.4991], ["Ga", 0.3333, 0.1667, 0.4991], ["Ga", 0.5, 0.5, 0.4991], ["Ga", 0.6667, 0.8333, 0.4991], ["Ga", 0.5, 0.0, 0.4991], ["Ga", 0.6667, 0.3333, 0.4991], ["Ga", 0.8333, 0.6667, 0.4991], ["Ga", 0.8333, 0.1667, 0.4991], ["N", 0.1667, 0.6667, 0.4851], ["N", 0.3333, 1.0, 0.4851], ["N", 0.1667, 0.1667, 0.4851], ["N", 0.3333, 0.5, 0.4851], ["N", 0.5, 0.8333, 0.4851], ["N", 0.5, 0.3333, 0.4851], ["N", 0.6667, 0.6667, 0.4851], ["N", 0.8333, 1.0, 0.4851], ["N", 0.6667, 0.1667, 0.4851], ["N", 0.8333, 0.5, 0.4851], ["N", 0.0, 0.8333, 0.4851], ["N", 1.0, 0.3333, 0.4851], ["Ga", 0.1667, 0.6667, 0.4424], ["Ga", 0.3333, 1.0, 0.4424], ["Ga", 0.1667, 0.1667, 0.4424], ["Ga", 0.3333, 0.5, 0.4424], ["Ga", 0.5, 0.8333, 0.4424], ["Ga", 0.5, 0.3333, 0.4424], ["Ga", 0.6667, 0.6667, 0.4424], ["Ga", 0.8333, 1.0, 0.4424], ["Ga", 0.6667, 0.1667, 0.4424], ["Ga", 0.8333, 0.5, 0.4424], ["Ga", 0.0, 0.8333, 0.4424], ["Ga", 1.0, 0.3333, 0.4424], ["N", 0.0, 0.5, 0.4284], ["N", 0.1667, 0.8333, 0.4284], ["N", 0.0, 0.0, 0.4284], ["N", 0.1667, 0.3333, 0.4284], ["N", 0.3333, 0.6667, 0.4284], ["N", 0.3333, 0.1667, 0.4284], ["N", 0.5, 0.5, 0.4284], ["N", 0.6667, 0.8333, 0.4284], ["N", 0.5, 0.0, 0.4284], ["N", 0.6667, 0.3333, 0.4284], ["N", 0.8333, 0.6667, 0.4284], ["N", 0.8333, 0.1667, 0.4284], ["Ga", 0.0, 0.5, 0.3857], ["Ga", 0.1667, 0.8333, 0.3857], ["Ga", 0.0, 0.0, 0.3857], ["Ga", 0.1667, 0.3333, 0.3857], ["Ga", 0.3333, 0.6667, 0.3857], ["Ga", 0.3333, 0.1667, 0.3857], ["Ga", 0.5, 0.5, 0.3857], ["Ga", 0.6667, 0.8333, 0.3857], ["Ga", 0.5, 0.0, 0.3857], ["Ga", 0.6667, 0.3333, 0.3857], ["Ga", 0.8333, 0.6667, 0.3857], ["Ga", 0.8333, 0.1667, 0.3857], ["N", 0.1667, 0.6667, 0.3717], ["N", 0.3333, 1.0, 0.3717], ["N", 0.1667, 0.1667, 0.3717], ["N", 0.3333, 0.5, 0.3717], ["N", 0.5, 0.8333, 0.3717], ["N", 0.5, 0.3333, 0.3717], ["N", 0.6667, 0.6667, 0.3717], ["N", 0.8333, 1.0, 0.3717], ["N", 0.6667, 0.1667, 0.3717], ["N", 0.8333, 0.5, 0.3717], ["N", 0.0, 0.8333, 0.3717], ["N", 1.0, 0.3333, 0.3717], ["H", 0.3333, 1.0, 0.3495], ["H", 0.1667, 0.1667, 0.3495], ["H", 0.3333, 0.5, 0.3495], ["H", 0.5, 0.8333, 0.3495], ["H", 0.6667, 0.6667, 0.3495], ["H", 0.6667, 0.1667, 0.3495], ["H", 0.8333, 0.5, 0.3495], ["H", 0.0, 0.8333, 0.3495], ["H", 1.0, 0.3333, 0.3495], ["Ga", 0.997, 0.4962, 0.0003], ["Ga", 0.1654, 0.829, 0.9985], ["Ga", 0.0004, 0.9957, 0.9998], ["Ga", 0.1662, 0.3286, 0.0019], ["Ga", 0.3296, 0.6626, 0.0033], ["Ga", 0.3329, 0.165, 0.0021], ["Ga", 0.4982, 0.503, 0.9994], ["Ga", 0.6613, 0.8327, 0.9985], ["Ga", 0.4981, 0.9988, 0.0006], ["Ga", 0.6648, 0.3327, 0.9992], ["Ga", 0.8305, 0.6641, 0.0002], ["Ga", 0.8335, 0.1633, 0.9987], ["N", 0.162, 0.6625, 0.0146], ["N", 0.3304, 0.995, 0.0144], ["N", 0.1648, 0.1613, 0.0152], ["N", 0.3321, 0.4956, 0.0148], ["N", 0.4964, 0.8318, 0.0148], ["N", 0.5006, 0.3372, 0.0138], ["N", 0.6644, 0.6685, 0.0137], ["N", 0.8324, 0.9966, 0.0129], ["N", 0.668, 0.167, 0.0138], ["N", 0.8322, 0.4981, 0.0141], ["N", 0.9989, 0.8295, 0.0134], ["N", 0.9987, 0.3301, 0.0139], ["Ga", 0.1654, 0.6665, 0.0569], ["Ga", 0.3328, 0.9985, 0.0567], ["Ga", 0.1662, 0.1655, 0.0572], ["Ga", 0.3337, 0.499, 0.0572], ["Ga", 0.5003, 0.8339, 0.057], ["Ga", 0.5008, 0.3346, 0.0565], ["Ga", 0.6663, 0.6674, 0.0563], ["Ga", 0.8331, 0.9995, 0.056], ["Ga", 0.6673, 0.1672, 0.0563], ["Ga", 0.8331, 0.4997, 0.0565], ["Ga", 0.0001, 0.8329, 0.0562], ["Ga", 0.9992, 0.3328, 0.0566], ["N", 0.0, 0.5, 0.0707], ["N", 0.1667, 0.8333, 0.0707], ["N", 0.0, 0.0, 0.0707], ["N", 0.1667, 0.3333, 0.0707], ["N", 0.3333, 0.6667, 0.0707], ["N", 0.3333, 0.1667, 0.0707], ["N", 0.5, 0.5, 0.0707], ["N", 0.6667, 0.8333, 0.0707], ["N", 0.5, 0.0, 0.0707], ["N", 0.6667, 0.3333, 0.0707], ["N", 0.8333, 0.6667, 0.0707], ["N", 0.8333, 0.1667, 0.0707], ["Ga", 0.0, 0.5, 0.1134], ["Ga", 0.1667, 0.8333, 0.1134], ["Ga", 0.0, 0.0, 0.1134], ["Ga", 0.1667, 0.3333, 0.1134], ["Ga", 0.3333, 0.6667, 0.1134], ["Ga", 0.3333, 0.1667, 0.1134], ["Ga", 0.5, 0.5, 0.1134], ["Ga", 0.6667, 0.8333, 0.1134], ["Ga", 0.5, 0.0, 0.1134], ["Ga", 0.6667, 0.3333, 0.1134], ["Ga", 0.8333, 0.6667, 0.1134], ["Ga", 0.8333, 0.1667, 0.1134], ["N", 0.1667, 0.6667, 0.1274], ["N", 0.3333, 1.0, 0.1274], ["N", 0.1667, 0.1667, 0.1274], ["N", 0.3333, 0.5, 0.1274], ["N", 0.5, 0.8333, 0.1274], ["N", 0.5, 0.3333, 0.1274], ["N", 0.6667, 0.6667, 0.1274], ["N", 0.8333, 1.0, 0.1274], ["N", 0.6667, 0.1667, 0.1274], ["N", 0.8333, 0.5, 0.1274], ["N", 0.0, 0.8333, 0.1274], ["N", 1.0, 0.3333, 0.1274], ["Ga", 0.1667, 0.6667, 0.1701], ["Ga", 0.3333, 1.0, 0.1701], ["Ga", 0.1667, 0.1667, 0.1701], ["Ga", 0.3333, 0.5, 0.1701], ["Ga", 0.5, 0.8333, 0.1701], ["Ga", 0.5, 0.3333, 0.1701], ["Ga", 0.6667, 0.6667, 0.1701], ["Ga", 0.8333, 1.0, 0.1701], ["Ga", 0.6667, 0.1667, 0.1701], ["Ga", 0.8333, 0.5, 0.1701], ["Ga", 0.0, 0.8333, 0.1701], ["Ga", 1.0, 0.3333, 0.1701], ["N", 0.0, 0.5, 0.1841], ["N", 0.1667, 0.8333, 0.1841], ["N", 0.0, 0.0, 0.1841], ["N", 0.1667, 0.3333, 0.1841], ["N", 0.3333, 0.6667, 0.1841], ["N", 0.3333, 0.1667, 0.1841], ["N", 0.5, 0.5, 0.1841], ["N", 0.6667, 0.8333, 0.1841], ["N", 0.5, 0.0, 0.1841], ["N", 0.6667, 0.3333, 0.1841], ["N", 0.8333, 0.6667, 0.1841], ["N", 0.8333, 0.1667, 0.1841], ["Ga", 0.0, 0.5, 0.2268], ["Ga", 0.1667, 0.8333, 0.2268], ["Ga", 0.0, 0.0, 0.2268], ["Ga", 0.1667, 0.3333, 0.2268], ["Ga", 0.3333, 0.6667, 0.2268], ["Ga", 0.3333, 0.1667, 0.2268], ["Ga", 0.5, 0.5, 0.2268], ["Ga", 0.6667, 0.8333, 0.2268], ["Ga", 0.5, 0.0, 0.2268], ["Ga", 0.6667, 0.3333, 0.2268], ["Ga", 0.8333, 0.6667, 0.2268], ["Ga", 0.8333, 0.1667, 0.2268], ["N", 0.1667, 0.6667, 0.2408], ["N", 0.3333, 1.0, 0.2408], ["N", 0.1667, 0.1667, 0.2408], ["N", 0.3333, 0.5, 0.2408], ["N", 0.5, 0.8333, 0.2408], ["N", 0.5, 0.3333, 0.2408], ["N", 0.6667, 0.6667, 0.2408], ["N", 0.8333, 1.0, 0.2408], ["N", 0.6667, 0.1667, 0.2408], ["N", 0.8333, 0.5, 0.2408], ["N", 0.0, 0.8333, 0.2408], ["N", 1.0, 0.3333, 0.2408], ["H", 0.3333, 1.0, 0.263], ["H", 0.1667, 0.1667, 0.263], ["H", 0.3333, 0.5, 0.263], ["H", 0.5, 0.8333, 0.263], ["H", 0.6667, 0.6667, 0.263], ["H", 0.6667, 0.1667, 0.263], ["H", 0.8333, 0.5, 0.263], ["H", 0.0, 0.8333, 0.263], ["H", 1.0, 0.3333, 0.263], ["O", 0.134, 0.106, 0.911], ["O", 0.3184, 0.0707, 0.8533], ["N", 0.9574, 0.9911, 0.7831], ["O", 0.9107, 0.0762, 0.7227], ["O", 0.9887, 0.8035, 0.9066], ["O", 0.6985, 0.9806, 0.7788], ["B", 0.6948, 0.0079, 0.8094], ["O", 0.4724, 0.3148, 0.7462], ["N", 0.8393, 0.1608, 0.9558], ["O", 0.3489, 0.7318, 0.916], ["Ti", 0.019, 0.402, 0.8882], ["N", 0.7083, 0.9223, 0.8307], ["N", 0.2072, 0.4321, 0.6509], ["O", 0.67, 0.8654, 0.6523], ["O", 0.4265, 0.6908, 0.8574], ["O", 0.509, 0.5348, 0.9573], ["O", 0.1304, 0.8556, 0.6519], ["Ti", 0.1159, 0.9265, 0.9324], ["O", 0.7342, 0.0087, 0.8979], ["B", 0.5611, 0.3766, 0.7236], ["N", 0.1583, 0.5011, 0.8561], ["N", 0.6667, 0.3432, 0.957], ["O", 0.0639, 0.9415, 0.6935], ["O", 0.9203, 0.7496, 0.7472], ["Ti", 0.851, 0.6942, 0.8805], ["O", 0.5073, 0.2317, 0.8027], ["N", 0.8381, 0.3596, 0.9021], ["Ti", 0.7249, 0.1855, 0.8807], ["O", 0.6698, 0.5128, 0.724], ["Ti", 0.4892, 0.9595, 0.7814], ["O", 0.0088, 0.992, 0.6497], ["B", 0.046, 0.2038, 0.7245], ["O", 0.0674, 0.2678, 0.7504], ["N", 0.4684, 0.2774, 0.9054], ["Ti", 0.2503, 0.4209, 0.777], ["Ti", 0.7031, 0.2918, 0.7935], ["O", 0.7509, 0.6015, 0.6494], ["N", 0.1349, 0.5017, 0.7917], ["O", 0.8207, 0.7262, 0.801], ["O", 0.993, 0.4844, 0.9588], ["Ti", 0.2025, 0.9303, 0.7163], ["O", 0.5723, 0.7309, 0.9036], ["O", 0.5565, 0.3126, 0.6979], ["O", 0.232, 0.8033, 0.8627], ["O", 0.1009, 0.5879, 0.9042], ["O", 0.1373, 0.5115, 0.6932], ["Ti", 0.5334, 0.8666, 0.6715], ["O", 0.0176, 0.9976, 0.959], ["Ti", 0.269, 0.68, 0.8781], ["Ti", 0.8471, 0.872, 0.8293], ["B", 0.7799, 0.1729, 0.6858], ["N", 0.6407, 0.1031, 0.8112], ["O", 0.6349, 0.7044, 0.7558], ["B", 0.8437, 0.327, 0.7352], ["O", 0.4552, 0.0618, 0.7584], ["O", 0.1612, 0.2939, 0.9625], ["Ti", 0.0391, 0.5791, 0.7112], ["N", 0.1531, 0.8012, 0.957], ["Ti", 0.0276, 0.3689, 0.8265], ["O", 0.5184, 0.0217, 0.9605], ["Ti", 0.5834, 0.4041, 0.876], ["Ti", 0.9648, 0.0834, 0.6813], ["Ti", 0.4767, 0.6952, 0.742], ["Ti", 0.2958, 0.1339, 0.8905], ["Ti", 0.7239, 0.4807, 0.6772], ["O", 0.1177, 0.2301, 0.6992], ["O", 0.8666, 0.4076, 0.815], ["B", 0.0717, 0.9232, 0.6641], ["O", 0.6199, 0.2522, 0.86], ["Ti", 0.4847, 0.6876, 0.9382], ["O", 0.9023, 0.2648, 0.8582], ["Ti", 0.3455, 0.5026, 0.841], ["Ti", 0.7472, 0.6308, 0.7593], ["Ti", 0.823, 0.3298, 0.9417], ["Ti", 0.4878, 0.0808, 0.8399], ["Ti", 0.4924, 0.1405, 0.6733], ["O", 0.6783, 0.3207, 0.6533], ["N", 0.1961, 0.0081, 0.7517], ["O", 0.9536, 0.2025, 0.8011], ["O", 0.1746, 0.3197, 0.8278], ["Ti", 0.374, 0.1753, 0.7716], ["O", 0.4213, 0.7854, 0.7659], ["O", 0.0619, 0.3023, 0.9108], ["O", 0.307, 0.6307, 0.9635], ["N", 0.3023, 0.0067, 0.9144], ["Ti", 0.624, 0.8576, 0.8717], ["O", 0.2565, 0.247, 0.7836], ["B", 0.1118, 0.4689, 0.6643], ["O", 0.7622, 0.2455, 0.758], ["O", 0.999, 0.0327, 0.8427], ["Ti", 0.8654, 0.5922, 0.8171], ["O", 0.3512, 0.1564, 0.9631], ["O", 0.9386, 0.4625, 0.7413], ["O", 0.6298, 0.1434, 0.9171], ["O", 0.7989, 0.6407, 0.9607], ["O", 0.3723, 0.0302, 0.7008], ["O", 0.7674, 0.7913, 0.8662], ["O", 0.3659, 0.927, 0.8127], ["O", 0.5085, 0.7807, 0.7067], ["Ti", 0.0938, 0.1319, 0.8111], ["O", 0.981, 0.7645, 0.8448], ["Ti", 0.6566, 0.5056, 0.9419], ["O", 0.6426, 0.0746, 0.6873], ["Ti", 0.1755, 0.8597, 0.8309], ["N", 0.703, 0.55, 0.9024], ["O", 0.7623, 0.5346, 0.8503], ["O", 0.4627, 0.9688, 0.6499], ["O", 0.548, 0.9897, 0.8641], ["O", 0.337, 0.5106, 0.7447], ["Ti", 0.464, 0.1428, 0.937], ["B", 0.1153, 0.6109, 0.7926], ["B", 0.3531, 0.5344, 0.6544], ["O", 0.8387, 0.2802, 0.7067], ["O", 0.3843, 0.6795, 0.6522], ["O", 0.4596, 0.5076, 0.6515], ["O", 0.1657, 0.7543, 0.723], ["O", 0.8982, 0.572, 0.6906], ["N", 0.0793, 0.7094, 0.7987], ["N", 0.8698, 0.1595, 0.6626], ["Ti", 0.0477, 0.1706, 0.9382], ["O", 0.4483, 0.4359, 0.8589], ["O", 0.1591, 0.9916, 0.808], ["Ti", 0.8887, 0.0961, 0.7674], ["O", 0.394, 0.5277, 0.8034], ["Ti", 0.6713, 0.0154, 0.9384], ["N", 0.6221, 0.8411, 0.9579], ["Ti", 0.1761, 0.6572, 0.9418], ["Ti", 0.0485, 0.882, 0.7738], ["O", 0.0059, 0.4757, 0.6508], ["O", 0.3789, 0.1646, 0.6504], ["O", 0.7353, 0.4852, 0.7843]]}, "definitions": "The barrier for holes is the channel's valence edge less the insulator's, and that for electrons is the insulator's conduction edge less the channel's. By our own rule, the glass's valence edge passes over one filled level for every 20 anions, which in oxides usually puts it 0.2 to 0.7 eV under the highest, and with nitrogen can put it further. Its conduction edge passes over up to as many empty levels that are spread over fewer than ten atoms.", "run_times": ["r²SCAN and HSE06 on the channel's crystal (4 atoms): 11 s on 16 vCPUs (Intel Xeon).", "melt, quench and vibrations of the glass with PET-MAD, 6 runs (109 atoms): 2,207 to 2,312 s each on 4 vCPUs (AMD EPYC).", "r²SCAN relaxation of the glass in the DFT code, 6 runs (109 atoms): 179 to 1,024 s each on 16 vCPUs (AMD EPYC, Intel Xeon).", "levels of the glass in the DFT code, once with HSE06 and twice with dielectric-dependent PBE0, 6 runs (109 atoms): 311 to 602 s each on 16 vCPUs (AMD EPYC, Intel Xeon).", "melt and quench of the insulator on the channel with PET-MAD, 10 runs (299 atoms): 1,542 to 3,973 s each on 16 vCPUs (AMD EPYC).", "r²SCAN relaxation of the stack in the DFT code, 10 runs (389 atoms): 421 to 903 s each on 16 vCPUs (AMD EPYC, Intel Xeon)."]}